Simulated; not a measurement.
{"material": "amorphous Ge₂₄Se₇₆", "family": "selector and phase-change alloys", "design": {"base": "Se", "second": "Ge", "second_percent": 24, "third": null, "third_percent": 0, "fourth": null, "fourth_percent": 0}, "nominal_atomic_percent": {"Ge": 24.0, "Se": 76.0}, "method": "One cell of this glass, which learned potentials quenched from the melt and DFT then relaxed. One cell's values scatter about the glass's. The melts were cooled under a load, which was chosen to bring six trial glasses near their measured densities. So fast a quench leaves more disorder than a real glass has, and the composition may really crystallise or unmix. VASP then calculated the cells in r²SCAN+rVV10 at one k-point, without spin. A cell counts as relaxed if no force is over 0.15 eV/Å. A learned potential proposes how the ions follow a strain or a field, and directions in which it slides are pinned. That can leave one cell's modulus a fifth too high. The moduli are Voigt's averages, an upper bound. Neighbours are counted within 0.4 Å of the sum of their covalent radii but not across four-membered rings, and their means are over the atoms. The mean bond length averages each kind of bond's median. The formation energy is from the elements' crystals and molecules, whose runs had their own cutoff and k-meshes, with no correction. The electrons' responses are plain r²SCAN's. The spectrum is of independent electrons on a finer mesh, with the empty bands raised by HSE06's shift. Tauc's line is fitted where α is 100,000 to 400,000 per cm. The index is at 1550 nm, from that spectrum alone. The index leaves out the defects' absorption, below the Tauc gap or under 0.25 eV in r²SCAN. A nearly gapless cell's index can be a fifth from the others'.", "check_against_measurements": {"summary": "Against measurements on chalcogenide films and glasses, this method's mean error, and its root-mean-square error in a change, were: density 3% low and 4% (32 cases, and 1 with no value); Young's modulus 14% low and 20% (32 cases); index 7% high and 11% (18 cases); dielectric constant κ 4% high and 24% (8 cases, and 2 with no value); Tauc gap 22% low and 29% (27 cases). Over amorphous materials of all sorts, they were 1% high and 2% for 50 bond lengths, and 1% high and 13% for 53 coordination numbers. Between like materials the Tauc gap did no better than predicting no change. There were too few cases to judge dielectric constant κ. No formation energy or thermal conductivity was compared.", "properties": {"density": {"bar": "met", "least_change_taken_as_resolved": "10%"}, "Young's modulus": {"bar": "missed, with an error in a change of 20%, against a bar of 13% and 44% for predicting no change", "least_change_taken_as_resolved": "22%"}, "refractive index": {"bar": "missed, with an error in a change of 11%, against a bar of 3.5% and 22% for predicting no change", "least_change_taken_as_resolved": "13%"}, "mean bond length": {"bar": "missed, with an error in a change of 2.7% among films, against a bar of 2% and 22% for predicting no change", "least_change_taken_as_resolved": "4%"}, "mean coordination number": {"bar": "missed, with an error in a change of 13% (15% among films), against a bar of 10% and 69% for predicting no change", "least_change_taken_as_resolved": "17%"}}, "failed": {"Tauc gap, between like materials": "an error in a change of 29%, against a bar of 9% and 24% for predicting no change"}}, "atoms_in_the_cell": {"Ge": 24, "Se": 76}, "density_g_per_cm3": 4.07, "youngs_modulus_gpa": 12.313, "mean_coordination": 2.48, "mean_bond_length_angstrom": 2.373, "formation_energy_ev_per_atom": -0.134, "bulk_modulus_gpa": 10.542, "shear_modulus_gpa": 4.716, "failures": [], "structure_from_the_learned_potential": {"cubic_cell_side_angstrom": 14.636, "positions_angstrom": {"Ge": [[8.747, 1.285, 0.116], [4.872, 8.039, 9.075], [12.014, 10.327, 10.117], [1.861, 11.231, 3.827], [3.876, 2.739, 3.835], [12.002, 9.045, 13.519], [14.029, 3.991, 11.21], [6.76, 11.395, 6.292], [7.722, 1.117, 11.107], [12.292, 0.412, 5.769], [2.059, 2.021, 12.581], [11.218, 5.468, 13.221], [0.068, 10.861, 0.822], [6.802, 13.752, 8.295], [0.694, 13.316, 12.744], [4.114, 8.235, 12.434], [11.514, 10.361, 7.127], [8.355, 10.057, 14.286], [5.935, 0.392, 2.211], [8.301, 12.606, 1.222], [2.431, 4.945, 12.93], [12.774, 13.696, 11.033], [5.188, 6.405, 6.433], [0.989, 5.095, 4.694]], "Se": [[4.833, 14.548, 9.342], [6.367, 8.333, 7.266], [6.355, 12.734, 2.572], [9.865, 2.921, 7.057], [9.757, 9.032, 12.672], [1.812, 2.032, 6.57], [0.315, 12.517, 2.532], [5.91, 3.734, 3.074], [9.442, 3.336, 1.166], [10.978, 12.138, 11.206], [5.909, 3.941, 9.71], [7.759, 12.229, 13.584], [0.963, 10.511, 5.929], [0.825, 8.781, 1.661], [12.486, 3.491, 12.97], [11.998, 0.838, 9.587], [9.336, 10.552, 1.741], [13.792, 1.303, 4.14], [12.424, 6.994, 14.627], [13.264, 4.232, 2.029], [9.244, 7.051, 3.772], [4.299, 6.527, 4.236], [1.314, 3.413, 14.352], [9.805, 14.394, 1.595], [12.114, 9.38, 5.03], [13.421, 11.054, 8.356], [12.371, 10.826, 0.426], [7.146, 1.831, 3.688], [5.749, 14.428, 11.502], [11.932, 12.862, 4.937], [14.225, 8.635, 5.709], [1.38, 11.196, 13.539], [8.6, 0.477, 9.006], [2.641, 14.514, 13.333], [12.137, 2.345, 2.753], [0.326, 12.981, 10.422], [13.323, 8.992, 11.562], [13.274, 14.327, 13.307], [6.796, 4.676, 6.275], [0.906, 4.148, 6.902], [6.68, 13.759, 5.938], [4.078, 2.465, 6.208], [6.449, 8.726, 0.185], [3.569, 12.522, 4.865], [0.559, 1.978, 10.754], [2.112, 7.197, 4.678], [11.174, 4.587, 5.928], [10.432, 9.094, 8.808], [4.758, 10.022, 13.849], [10.262, 12.312, 6.533], [10.04, 6.566, 6.03], [13.489, 5.769, 3.807], [2.314, 8.842, 11.008], [9.072, 4.921, 14.136], [3.586, 9.997, 9.408], [12.922, 4.644, 9.197], [7.323, 11.454, 8.624], [10.041, 1.155, 5.564], [9.587, 0.812, 12.571], [3.962, 3.332, 12.055], [3.461, 6.685, 14.124], [3.636, 0.707, 2.597], [0.869, 5.839, 11.391], [10.718, 4.412, 9.894], [1.876, 3.681, 3.028], [13.509, 0.773, 7.802], [7.437, 3.45, 11.398], [10.335, 6.343, 11.168], [4.567, 10.538, 5.874], [3.603, 6.219, 8.189], [7.365, 8.312, 4.11], [6.382, 1.104, 14.613], [5.962, 7.535, 11.117], [7.528, 5.135, 8.437], [2.878, 9.714, 2.322], [8.493, 10.293, 5.032]]}}, "structure_relaxed_by_dft": {"cubic_cell_side_angstrom": 14.674, "positions_angstrom": {"Ge": [[8.794, 1.274, 0.127], [4.866, 8.05, 9.049], [12.031, 10.346, 10.152], [1.878, 11.238, 3.841], [3.918, 2.799, 3.89], [12.044, 9.064, 13.567], [14.066, 4.013, 11.247], [6.763, 11.434, 6.298], [7.776, 1.156, 11.132], [12.312, 0.417, 5.829], [2.083, 2.03, 12.592], [11.252, 5.475, 13.26], [0.073, 10.86, 0.833], [6.8, 13.768, 8.346], [0.663, 13.334, 12.768], [4.119, 8.315, 12.41], [11.506, 10.388, 7.151], [8.378, 10.095, 14.321], [5.968, 0.431, 2.239], [8.32, 12.638, 1.258], [2.494, 4.96, 12.892], [12.762, 13.72, 11.066], [5.219, 6.356, 6.442], [0.964, 5.118, 4.65]], "Se": [[4.854, 14.609, 9.398], [6.369, 8.334, 7.233], [6.371, 12.806, 2.615], [9.854, 2.93, 7.052], [9.794, 9.028, 12.733], [1.789, 2.055, 6.52], [0.312, 12.513, 2.552], [5.955, 3.779, 3.096], [9.504, 3.304, 1.21], [10.982, 12.14, 11.28], [6.014, 4.114, 9.787], [7.742, 12.274, 13.653], [0.947, 10.522, 5.919], [0.864, 8.792, 1.673], [12.533, 3.502, 13.015], [11.973, 0.853, 9.653], [9.348, 10.563, 1.758], [13.845, 1.273, 4.194], [12.476, 7.006, 14.658], [13.357, 4.187, 2.016], [9.237, 7.109, 3.794], [4.282, 6.473, 4.261], [1.371, 3.456, 14.354], [9.846, 14.412, 1.62], [12.119, 9.399, 5.059], [13.423, 11.087, 8.375], [12.402, 10.81, 0.483], [7.185, 1.87, 3.705], [5.776, 14.568, 11.566], [11.989, 12.885, 5.003], [14.214, 8.641, 5.739], [1.382, 11.224, 13.582], [8.619, 0.45, 9.042], [2.62, 14.539, 13.335], [12.223, 2.311, 2.773], [0.261, 12.98, 10.442], [13.346, 9.004, 11.589], [13.276, 14.323, 13.35], [6.883, 4.66, 6.289], [0.851, 4.169, 6.845], [6.654, 13.806, 5.978], [4.064, 2.539, 6.263], [6.458, 8.755, 0.125], [3.567, 12.54, 4.907], [0.538, 1.979, 10.799], [2.107, 7.217, 4.673], [11.17, 4.58, 5.907], [10.442, 9.108, 8.844], [4.768, 10.081, 13.859], [10.277, 12.358, 6.564], [10.116, 6.602, 6.011], [13.518, 5.816, 3.723], [2.286, 8.867, 10.996], [9.139, 4.941, 14.273], [3.494, 9.961, 9.298], [12.956, 4.66, 9.238], [7.323, 11.46, 8.628], [10.076, 1.139, 5.577], [9.62, 0.769, 12.626], [4.011, 3.31, 12.039], [3.485, 6.728, 14.08], [3.671, 0.755, 2.652], [0.886, 5.851, 11.379], [10.755, 4.381, 9.955], [1.887, 3.678, 3.03], [13.487, 0.893, 7.872], [7.568, 3.491, 11.428], [10.368, 6.337, 11.205], [4.594, 10.525, 5.885], [3.662, 6.149, 8.235], [7.331, 8.348, 4.15], [6.421, 1.095, 14.658], [5.985, 7.65, 11.106], [7.648, 5.199, 8.424], [2.912, 9.729, 2.342], [8.482, 10.35, 5.031]]}}, "run_times": ["melt and quench on a learned NEP in LAMMPS, and an anneal on PET-MAD-S 1.6, 6 runs (100 atoms): 842 to 1,371 s each on 4 vCPUs (AMD EPYC).", "r²SCAN+rVV10 relaxation in VASP, 6 runs (100 atoms): 357 to 792 s each on 16 vCPUs (AMD EPYC, Intel Xeon).", "r²SCAN response to a field in VASP, 4 runs (100 atoms): 1,113 to 3,768 s each on 16 vCPUs (AMD EPYC, Intel Xeon).", "r²SCAN+rVV10 force constants in VASP, 4 runs (100 atoms): 443 to 735 s each on 16 vCPUs (AMD EPYC, Intel Xeon).", "r²SCAN+rVV10 elastic constants in VASP, 6 runs (100 atoms): 684 to 1,395 s each on 16 vCPUs (AMD EPYC, Intel Xeon).", "HSE06 levels in VASP, 4 runs (100 atoms): 178 to 234 s each on 16 vCPUs (AMD EPYC, Intel Xeon).", "r²SCAN optical spectrum in VASP, 4 runs (100 atoms): 435 to 684 s each on 16 vCPUs (AMD EPYC, Intel Xeon)."]}